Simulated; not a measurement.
{"material": "amorphous Hf₀.₅Sc₀.₅O₁.₅N₀.₁₇ on GaN", "family": "amorphous insulators on GaN and silicon carbide", "design": {"channel": "GaN", "host": "Sc", "guest": "Hf", "share": 0.5, "nitrogen": 0.1}, "what": "one periodic stack of amorphous Hf₀.₅Sc₀.₅O₁.₅N₀.₁₇ and GaN(0001), with two interfaces", "formula": "Ga120Hf20Sc20H18N128O67", "method": "Quenched from the melt with the learned potential PET-MAD, and partly relaxed in r²SCAN with the channel's inner planes held. The barriers use this stack's line-up, HSE06 edges for the channel, and dielectric-dependent PBE0 edges for the vibrating glass. The channel is two mirrored halves, whose backs are capped with hydrogen and face each other across a gap.", "check_against_measurements": {"summary": "Barriers for holes were compared with 18 photoemission values from three groups, mostly of simple oxides on GaN. A change of insulator within one group's values was 0.63 eV off, against 1.03 eV for predicting no change, but among the metal oxides alone it was hardly better than predicting no change. Barriers for electrons failed the same check (1.6 eV off, no better than no change), and oxynitrides, the interface's own dipole and the other properties are unchecked.", "properties": {"barrier for holes": {"bar": "missed, with an error in a change of 0.63 eV, where 0.5 was allowed and predicting no change gives 1.03", "least_change_taken_as_resolved": "0.65 eV"}}, "failed": {"barrier for electrons": "an error in a change of 1.63 eV, against a bar of 0.50 and 1.60 for predicting no change"}}, "known_limit": "Against 12 measured cases on GaN and SiC, ten of this method's conduction edges were within about 0.8 eV, as often high as low. MgO's was about 3 eV too low, and that of an oxide of Al and Ti 1.5 eV too high. So a change in the barrier for electrons between insulators was no better than predicting none.", "caveats": ["By our own rule, a cell is partly crystallised if its cations' strongest Bragg peak is over half a perfect crystal's. Glassy ones have 0.15 to 0.4 of it, and some lie between.", "The hybrid's gaps of these glasses can miss those of real films by about 2 eV either way. Silica's is 9.9 eV against a measured 8.9 (Afanas'ev and Stesmans, 2000), and MgO's barriers on GaN are 2.3 eV for holes and 0.1 for electrons, against a measured 1.2 and 2.8 (Supardan and colleagues, 2019)."], "against_photoemission": "This very pair wasn't compared. In the check's HfO₂ on GaN, the barrier for holes is 0.31 eV above the median of 2 series of measurements (whose values span 1.3 eV). Nitrogen moves the valence edge, and this design may miss by another amount.", "quench_ps": 13.8, "partly_crystallised": false, "strongest_bragg_peak_of_the_cations": 0.35, "barriers_ev": {"electrons": 1.39, "holes": 0.513}, "r2scan_gap_at_one_k_point_ev": 2.179, "largest_force_left_ev_angstrom": 0.075, "structure_from_learned_potential": {"lattice_angstrom": [[9.567, 5.524, 0.0], [-9.567, 5.524, 0.0], [0.0, 0.0, 44.288]], "sites_fractional": [["Ga", 0.0105, 0.511, 0.6331], ["Ga", 0.1728, 0.8403, 0.6346], ["Ga", 0.0064, 0.0059, 0.6332], ["Ga", 0.1736, 0.3434, 0.6337], ["Ga", 0.3398, 0.6747, 0.6336], ["Ga", 0.3393, 0.1717, 0.6338], ["Ga", 0.5067, 0.5068, 0.6334], ["Ga", 0.6747, 0.8407, 0.6335], ["Ga", 0.5043, 0.0072, 0.6343], ["Ga", 0.6701, 0.3409, 0.632], ["Ga", 0.8381, 0.6712, 0.6339], ["Ga", 0.8416, 0.1735, 0.6308], ["N", 0.1758, 0.6772, 0.6188], ["N", 0.3376, 0.0052, 0.6193], ["N", 0.1728, 0.1738, 0.6197], ["N", 0.3407, 0.5089, 0.6191], ["N", 0.5067, 0.8411, 0.6197], ["N", 0.5027, 0.3381, 0.6188], ["N", 0.6718, 0.6732, 0.6192], ["N", 0.8405, 0.0056, 0.6184], ["N", 0.671, 0.172, 0.6194], ["N", 0.8391, 0.5056, 0.6186], ["N", 0.007, 0.8395, 0.6193], ["N", 0.008, 0.3418, 0.6182], ["Ga", 0.168, 0.6683, 0.5749], ["Ga", 0.3334, 0.0002, 0.5751], ["Ga", 0.1675, 0.1675, 0.5752], ["Ga", 0.3344, 0.5014, 0.575], ["Ga", 0.5007, 0.8343, 0.5753], ["Ga", 0.4999, 0.3338, 0.5747], ["Ga", 0.6675, 0.6677, 0.5751], ["Ga", 0.8342, 0.0001, 0.5745], ["Ga", 0.6667, 0.1671, 0.5749], ["Ga", 0.8344, 0.5011, 0.5748], ["Ga", 0.0011, 0.834, 0.5752], ["Ga", 0.0018, 0.335, 0.5745], ["N", 0.0, 0.5, 0.5604], ["N", 0.1667, 0.8333, 0.5604], ["N", 0.0, 0.0, 0.5604], ["N", 0.1667, 0.3333, 0.5604], ["N", 0.3333, 0.6667, 0.5604], ["N", 0.3333, 0.1667, 0.5604], ["N", 0.5, 0.5, 0.5604], ["N", 0.6667, 0.8333, 0.5604], ["N", 0.5, 0.0, 0.5604], ["N", 0.6667, 0.3333, 0.5604], ["N", 0.8333, 0.6667, 0.5604], ["N", 0.8333, 0.1667, 0.5604], ["Ga", 0.0, 0.5, 0.5162], ["Ga", 0.1667, 0.8333, 0.5162], ["Ga", 0.0, 0.0, 0.5162], ["Ga", 0.1667, 0.3333, 0.5162], ["Ga", 0.3333, 0.6667, 0.5162], ["Ga", 0.3333, 0.1667, 0.5162], ["Ga", 0.5, 0.5, 0.5162], ["Ga", 0.6667, 0.8333, 0.5162], ["Ga", 0.5, 0.0, 0.5162], ["Ga", 0.6667, 0.3333, 0.5162], ["Ga", 0.8333, 0.6667, 0.5162], ["Ga", 0.8333, 0.1667, 0.5162], ["N", 0.1667, 0.6667, 0.5018], ["N", 0.3333, 1.0, 0.5018], ["N", 0.1667, 0.1667, 0.5018], ["N", 0.3333, 0.5, 0.5018], ["N", 0.5, 0.8333, 0.5018], ["N", 0.5, 0.3333, 0.5018], ["N", 0.6667, 0.6667, 0.5018], ["N", 0.8333, 1.0, 0.5018], ["N", 0.6667, 0.1667, 0.5018], ["N", 0.8333, 0.5, 0.5018], ["N", 0.0, 0.8333, 0.5018], ["N", 1.0, 0.3333, 0.5018], ["Ga", 0.1667, 0.6667, 0.4576], ["Ga", 0.3333, 1.0, 0.4576], ["Ga", 0.1667, 0.1667, 0.4576], ["Ga", 0.3333, 0.5, 0.4576], ["Ga", 0.5, 0.8333, 0.4576], ["Ga", 0.5, 0.3333, 0.4576], ["Ga", 0.6667, 0.6667, 0.4576], ["Ga", 0.8333, 1.0, 0.4576], ["Ga", 0.6667, 0.1667, 0.4576], ["Ga", 0.8333, 0.5, 0.4576], ["Ga", 0.0, 0.8333, 0.4576], ["Ga", 1.0, 0.3333, 0.4576], ["N", 0.0, 0.5, 0.4431], ["N", 0.1667, 0.8333, 0.4431], ["N", 0.0, 0.0, 0.4431], ["N", 0.1667, 0.3333, 0.4431], ["N", 0.3333, 0.6667, 0.4431], ["N", 0.3333, 0.1667, 0.4431], ["N", 0.5, 0.5, 0.4431], ["N", 0.6667, 0.8333, 0.4431], ["N", 0.5, 0.0, 0.4431], ["N", 0.6667, 0.3333, 0.4431], ["N", 0.8333, 0.6667, 0.4431], ["N", 0.8333, 0.1667, 0.4431], ["Ga", 0.0, 0.5, 0.399], ["Ga", 0.1667, 0.8333, 0.399], ["Ga", 0.0, 0.0, 0.399], ["Ga", 0.1667, 0.3333, 0.399], ["Ga", 0.3333, 0.6667, 0.399], ["Ga", 0.3333, 0.1667, 0.399], ["Ga", 0.5, 0.5, 0.399], ["Ga", 0.6667, 0.8333, 0.399], ["Ga", 0.5, 0.0, 0.399], ["Ga", 0.6667, 0.3333, 0.399], ["Ga", 0.8333, 0.6667, 0.399], ["Ga", 0.8333, 0.1667, 0.399], ["N", 0.1667, 0.6667, 0.3845], ["N", 0.3333, 1.0, 0.3845], ["N", 0.1667, 0.1667, 0.3845], ["N", 0.3333, 0.5, 0.3845], ["N", 0.5, 0.8333, 0.3845], ["N", 0.5, 0.3333, 0.3845], ["N", 0.6667, 0.6667, 0.3845], ["N", 0.8333, 1.0, 0.3845], ["N", 0.6667, 0.1667, 0.3845], ["N", 0.8333, 0.5, 0.3845], ["N", 0.0, 0.8333, 0.3845], ["N", 1.0, 0.3333, 0.3845], ["H", 0.3333, 1.0, 0.3615], ["H", 0.1667, 0.1667, 0.3615], ["H", 0.3333, 0.5, 0.3615], ["H", 0.5, 0.8333, 0.3615], ["H", 0.6667, 0.6667, 0.3615], ["H", 0.6667, 0.1667, 0.3615], ["H", 0.8333, 0.5, 0.3615], ["H", 0.0, 0.8333, 0.3615], ["H", 1.0, 0.3333, 0.3615], ["Ga", 0.9948, 0.4954, 0.002], ["Ga", 0.1634, 0.8269, 0.0018], ["Ga", 0.9951, 0.9889, 0.9975], ["Ga", 0.1555, 0.3207, 0.9993], ["Ga", 0.3277, 0.6612, 0.0022], ["Ga", 0.3309, 0.1601, 0.0004], ["Ga", 0.492, 0.4921, 0.0014], ["Ga", 0.659, 0.8229, 0.0009], ["Ga", 0.4971, 0.9966, 0.0002], ["Ga", 0.6644, 0.3284, 0.0015], ["Ga", 0.8288, 0.6582, 0.9997], ["Ga", 0.8289, 0.1574, 0.9987], ["N", 0.163, 0.6616, 0.0161], ["N", 0.3315, 0.9952, 0.0148], ["N", 0.1611, 0.1565, 0.0138], ["N", 0.3226, 0.4901, 0.0147], ["N", 0.4961, 0.8298, 0.0149], ["N", 0.4958, 0.3274, 0.0147], ["N", 0.6612, 0.6585, 0.0144], ["N", 0.8298, 0.991, 0.0133], ["N", 0.6659, 0.161, 0.0145], ["N", 0.8281, 0.4948, 0.0159], ["N", 0.9948, 0.8261, 0.0142], ["N", 0.9926, 0.3247, 0.0138], ["Ga", 0.1664, 0.6663, 0.0595], ["Ga", 0.3336, 0.9997, 0.0589], ["Ga", 0.1658, 0.1651, 0.0582], ["Ga", 0.3314, 0.4983, 0.0588], ["Ga", 0.4998, 0.8335, 0.0589], ["Ga", 0.4996, 0.3326, 0.0589], ["Ga", 0.6665, 0.6656, 0.0587], ["Ga", 0.8336, 0.9991, 0.058], ["Ga", 0.6671, 0.1659, 0.0586], ["Ga", 0.8328, 0.4999, 0.0592], ["Ga", 0.999, 0.8328, 0.0584], ["Ga", 0.9992, 0.3319, 0.0584], ["N", 0.0, 0.5, 0.0731], ["N", 0.1667, 0.8333, 0.0731], ["N", 0.0, 0.0, 0.0731], ["N", 0.1667, 0.3333, 0.0731], ["N", 0.3333, 0.6667, 0.0731], ["N", 0.3333, 0.1667, 0.0731], ["N", 0.5, 0.5, 0.0731], ["N", 0.6667, 0.8333, 0.0731], ["N", 0.5, 0.0, 0.0731], ["N", 0.6667, 0.3333, 0.0731], ["N", 0.8333, 0.6667, 0.0731], ["N", 0.8333, 0.1667, 0.0731], ["Ga", 0.0, 0.5, 0.1173], ["Ga", 0.1667, 0.8333, 0.1173], ["Ga", 0.0, 0.0, 0.1173], ["Ga", 0.1667, 0.3333, 0.1173], ["Ga", 0.3333, 0.6667, 0.1173], ["Ga", 0.3333, 0.1667, 0.1173], ["Ga", 0.5, 0.5, 0.1173], ["Ga", 0.6667, 0.8333, 0.1173], ["Ga", 0.5, 0.0, 0.1173], ["Ga", 0.6667, 0.3333, 0.1173], ["Ga", 0.8333, 0.6667, 0.1173], ["Ga", 0.8333, 0.1667, 0.1173], ["N", 0.1667, 0.6667, 0.1317], ["N", 0.3333, 1.0, 0.1317], ["N", 0.1667, 0.1667, 0.1317], ["N", 0.3333, 0.5, 0.1317], ["N", 0.5, 0.8333, 0.1317], ["N", 0.5, 0.3333, 0.1317], ["N", 0.6667, 0.6667, 0.1317], ["N", 0.8333, 1.0, 0.1317], ["N", 0.6667, 0.1667, 0.1317], ["N", 0.8333, 0.5, 0.1317], ["N", 0.0, 0.8333, 0.1317], ["N", 1.0, 0.3333, 0.1317], ["Ga", 0.1667, 0.6667, 0.1759], ["Ga", 0.3333, 1.0, 0.1759], ["Ga", 0.1667, 0.1667, 0.1759], ["Ga", 0.3333, 0.5, 0.1759], ["Ga", 0.5, 0.8333, 0.1759], ["Ga", 0.5, 0.3333, 0.1759], ["Ga", 0.6667, 0.6667, 0.1759], ["Ga", 0.8333, 1.0, 0.1759], ["Ga", 0.6667, 0.1667, 0.1759], ["Ga", 0.8333, 0.5, 0.1759], ["Ga", 0.0, 0.8333, 0.1759], ["Ga", 1.0, 0.3333, 0.1759], ["N", 0.0, 0.5, 0.1904], ["N", 0.1667, 0.8333, 0.1904], ["N", 0.0, 0.0, 0.1904], ["N", 0.1667, 0.3333, 0.1904], ["N", 0.3333, 0.6667, 0.1904], ["N", 0.3333, 0.1667, 0.1904], ["N", 0.5, 0.5, 0.1904], ["N", 0.6667, 0.8333, 0.1904], ["N", 0.5, 0.0, 0.1904], ["N", 0.6667, 0.3333, 0.1904], ["N", 0.8333, 0.6667, 0.1904], ["N", 0.8333, 0.1667, 0.1904], ["Ga", 0.0, 0.5, 0.2346], ["Ga", 0.1667, 0.8333, 0.2346], ["Ga", 0.0, 0.0, 0.2346], ["Ga", 0.1667, 0.3333, 0.2346], ["Ga", 0.3333, 0.6667, 0.2346], ["Ga", 0.3333, 0.1667, 0.2346], ["Ga", 0.5, 0.5, 0.2346], ["Ga", 0.6667, 0.8333, 0.2346], ["Ga", 0.5, 0.0, 0.2346], ["Ga", 0.6667, 0.3333, 0.2346], ["Ga", 0.8333, 0.6667, 0.2346], ["Ga", 0.8333, 0.1667, 0.2346], ["N", 0.1667, 0.6667, 0.249], ["N", 0.3333, 1.0, 0.249], ["N", 0.1667, 0.1667, 0.249], ["N", 0.3333, 0.5, 0.249], ["N", 0.5, 0.8333, 0.249], ["N", 0.5, 0.3333, 0.249], ["N", 0.6667, 0.6667, 0.249], ["N", 0.8333, 1.0, 0.249], ["N", 0.6667, 0.1667, 0.249], ["N", 0.8333, 0.5, 0.249], ["N", 0.0, 0.8333, 0.249], ["N", 1.0, 0.3333, 0.249], ["H", 0.3333, 1.0, 0.2721], ["H", 0.1667, 0.1667, 0.2721], ["H", 0.3333, 0.5, 0.2721], ["H", 0.5, 0.8333, 0.2721], ["H", 0.6667, 0.6667, 0.2721], ["H", 0.6667, 0.1667, 0.2721], ["H", 0.8333, 0.5, 0.2721], ["H", 0.0, 0.8333, 0.2721], ["H", 1.0, 0.3333, 0.2721], ["Sc", 0.3035, 0.3122, 0.9356], ["Sc", 0.412, 0.9089, 0.8796], ["O", 0.8692, 0.8802, 0.7285], ["O", 0.1775, 0.8461, 0.6785], ["Sc", 0.8339, 0.4848, 0.9337], ["O", 0.5137, 0.5052, 0.6753], ["O", 0.3024, 0.79, 0.792], ["O", 0.4938, 0.431, 0.7927], ["Hf", 0.9792, 0.1282, 0.9265], ["Sc", 0.8522, 0.3587, 0.6886], ["Sc", 0.3826, 0.4687, 0.8279], ["O", 0.1562, 0.7574, 0.8403], ["Sc", 0.6887, 0.5228, 0.8143], ["Hf", 0.595, 0.4524, 0.8808], ["Hf", 0.3813, 0.2701, 0.7651], ["O", 0.6687, 0.3251, 0.96], ["N", 0.6901, 0.0309, 0.7259], ["N", 0.0113, 0.5323, 0.9032], ["Sc", 0.5246, 0.8649, 0.7003], ["O", 0.7322, 0.1719, 0.8367], ["O", 0.084, 0.9073, 0.7856], ["O", 0.2339, 0.7708, 0.8979], ["O", 0.6109, 0.0803, 0.9016], ["O", 0.163, 0.1412, 0.9076], ["Hf", 0.0382, 0.0397, 0.7592], ["O", 0.6924, 0.3362, 0.9027], ["O", 0.0248, 0.8403, 0.9038], ["O", 0.6049, 0.6366, 0.9045], ["O", 0.6762, 0.3537, 0.6742], ["O", 0.6242, 0.7989, 0.959], ["O", 0.5202, 0.0204, 0.9579], ["O", 0.0211, 0.691, 0.728], ["Hf", 0.8846, 0.5521, 0.7578], ["O", 0.2754, 0.5218, 0.7891], ["O", 0.3493, 0.0478, 0.9036], ["N", 0.5115, 0.2038, 0.7333], ["O", 0.4868, 0.0043, 0.6763], ["N", 0.3838, 0.321, 0.8554], ["N", 0.9621, 0.2444, 0.894], ["Hf", 0.9317, 0.8574, 0.8196], ["O", 0.1816, 0.2235, 0.777], ["Sc", 0.5594, 0.1877, 0.82], ["Hf", 0.0163, 0.6896, 0.8767], ["Hf", 0.273, 0.1267, 0.8695], ["N", 0.0274, 0.5229, 0.6752], ["O", 0.8075, 0.6007, 0.8977], ["O", 0.2178, 0.5481, 0.7307], ["Sc", 0.6809, 0.9595, 0.8101], ["O", 0.9896, 0.4371, 0.846], ["O", 0.3357, 0.1557, 0.958], ["Sc", 0.1728, 0.9721, 0.9334], ["Sc", 0.8742, 0.3457, 0.8087], ["O", 0.5963, 0.0662, 0.7888], ["O", 0.5821, 0.7774, 0.7836], ["Hf", 0.169, 0.6692, 0.7021], ["O", 0.1886, 0.0379, 0.7286], ["O", 0.688, 0.5547, 0.7342], ["O", 0.8634, 0.9482, 0.786], ["O", 0.3447, 0.1658, 0.6764], ["Hf", 0.1141, 0.442, 0.8834], ["Sc", 0.163, 0.6641, 0.9378], ["Hf", 0.6978, 0.7377, 0.7528], ["Sc", 0.3824, 0.7054, 0.7633], ["O", 0.5383, 0.8642, 0.8469], ["O", 0.1222, 0.2674, 0.958], ["O", 0.172, 0.828, 0.9601], ["O", 0.451, 0.4821, 0.9604], ["O", 0.012, 0.015, 0.676], ["O", 0.3475, 0.6848, 0.6767], ["O", 0.3799, 0.1208, 0.793], ["Sc", 0.8313, 0.7672, 0.9246], ["O", 0.2635, 0.533, 0.8498], ["O", 0.8493, 0.6916, 0.6744], ["O", 0.5178, 0.6965, 0.7279], ["O", 0.2063, 0.3581, 0.6749], ["N", 0.3692, 0.359, 0.7247], ["O", 0.7224, 0.3751, 0.7887], ["Hf", 0.4534, 0.6307, 0.9334], ["O", 0.3929, 0.0383, 0.8464], ["O", 0.2817, 0.4766, 0.913], ["O", 0.6605, 0.378, 0.8457], ["O", 0.8224, 0.1161, 0.9562], ["Hf", 0.6473, 0.9683, 0.9339], ["O", 0.3247, 0.6677, 0.9602], ["Sc", 0.9899, 0.827, 0.6981], ["O", 0.9906, 0.9642, 0.9547], ["Hf", 0.687, 0.1781, 0.7517], ["O", 0.8909, 0.2362, 0.7753], ["O", 0.8604, 0.1906, 0.6728], ["O", 0.8786, 0.678, 0.8402], ["Hf", 0.5636, 0.3969, 0.7062], ["O", 0.5869, 0.6008, 0.846], ["Hf", 0.3658, 0.0343, 0.7077], ["Sc", 0.7961, 0.2609, 0.8769], ["O", 0.8086, 0.6771, 0.7832], ["O", 0.7965, 0.8999, 0.8425], ["Hf", 0.5291, 0.1879, 0.9292], ["O", 0.4676, 0.3259, 0.9129], ["O", 0.5055, 0.806, 0.9052], ["O", 0.9947, 0.5143, 0.9614], ["O", 0.6884, 0.8798, 0.6748], ["Hf", 0.6371, 0.7869, 0.8702], ["Sc", 0.195, 0.1987, 0.6985], ["Hf", 0.2502, 0.9246, 0.8099], ["O", 0.1196, 0.9896, 0.8412], ["Hf", 0.8452, 0.0377, 0.7003], ["O", 0.0241, 0.1689, 0.7266], ["Sc", 0.1024, 0.3883, 0.7624], ["Sc", 0.362, 0.5182, 0.7004], ["N", 0.0197, 0.5186, 0.7827], ["Sc", 0.1725, 0.6024, 0.8174], ["O", 0.8187, 0.6427, 0.958], ["O", 0.8242, 0.3783, 0.7318], ["O", 0.3547, 0.85, 0.726], ["O", 0.7925, 0.9315, 0.9081]]}, "structure_after_r2scan": {"lattice_angstrom": [[9.567, 5.524, 0.0], [-9.567, 5.524, 0.0], [0.0, 0.0, 44.288]], "sites_fractional": [["Ga", 0.0089, 0.5096, 0.6334], ["Ga", 0.1713, 0.8394, 0.6346], ["Ga", 0.005, 0.0051, 0.6331], ["Ga", 0.1727, 0.3427, 0.6336], ["Ga", 0.3383, 0.6739, 0.6337], ["Ga", 0.3378, 0.1707, 0.6338], ["Ga", 0.5054, 0.5062, 0.6337], ["Ga", 0.6729, 0.8402, 0.6335], ["Ga", 0.5024, 0.0063, 0.6343], ["Ga", 0.6689, 0.3406, 0.6322], ["Ga", 0.8371, 0.671, 0.6339], ["Ga", 0.8408, 0.1731, 0.6307], ["N", 0.1743, 0.6764, 0.6189], ["N", 0.3362, 0.0046, 0.6193], ["N", 0.1719, 0.1732, 0.6196], ["N", 0.3399, 0.5086, 0.6191], ["N", 0.5052, 0.8405, 0.6196], ["N", 0.5015, 0.3377, 0.6189], ["N", 0.6706, 0.6728, 0.6192], ["N", 0.8392, 0.005, 0.6183], ["N", 0.6699, 0.1716, 0.6194], ["N", 0.8379, 0.5052, 0.6186], ["N", 0.0062, 0.8392, 0.6192], ["N", 0.0073, 0.3411, 0.6181], ["Ga", 0.1678, 0.6683, 0.575], ["Ga", 0.3332, 0.0001, 0.5752], ["Ga", 0.1674, 0.1676, 0.5753], ["Ga", 0.3343, 0.5013, 0.5751], ["Ga", 0.5005, 0.8342, 0.5754], ["Ga", 0.4998, 0.3338, 0.5749], ["Ga", 0.6673, 0.6674, 0.5752], ["Ga", 0.8341, 0.0001, 0.5745], ["Ga", 0.6664, 0.1669, 0.575], ["Ga", 0.8343, 0.501, 0.575], ["Ga", 0.0011, 0.8339, 0.5752], ["Ga", 0.0017, 0.335, 0.5746], ["N", 0.0, 0.5, 0.5604], ["N", 0.1667, 0.8333, 0.5604], ["N", 0.0, 0.0, 0.5604], ["N", 0.1667, 0.3333, 0.5604], ["N", 0.3333, 0.6667, 0.5604], ["N", 0.3333, 0.1667, 0.5604], ["N", 0.5, 0.5, 0.5604], ["N", 0.6667, 0.8333, 0.5604], ["N", 0.5, 0.0, 0.5604], ["N", 0.6667, 0.3333, 0.5604], ["N", 0.8333, 0.6667, 0.5604], ["N", 0.8333, 0.1667, 0.5604], ["Ga", 0.0, 0.5, 0.5162], ["Ga", 0.1667, 0.8333, 0.5162], ["Ga", 0.0, 0.0, 0.5162], ["Ga", 0.1667, 0.3333, 0.5162], ["Ga", 0.3333, 0.6667, 0.5162], ["Ga", 0.3333, 0.1667, 0.5162], ["Ga", 0.5, 0.5, 0.5162], ["Ga", 0.6667, 0.8333, 0.5162], ["Ga", 0.5, 0.0, 0.5162], ["Ga", 0.6667, 0.3333, 0.5162], ["Ga", 0.8333, 0.6667, 0.5162], ["Ga", 0.8333, 0.1667, 0.5162], ["N", 0.1667, 0.6667, 0.5018], ["N", 0.3333, 1.0, 0.5018], ["N", 0.1667, 0.1667, 0.5018], ["N", 0.3333, 0.5, 0.5018], ["N", 0.5, 0.8333, 0.5018], ["N", 0.5, 0.3333, 0.5018], ["N", 0.6667, 0.6667, 0.5018], ["N", 0.8333, 1.0, 0.5018], ["N", 0.6667, 0.1667, 0.5018], ["N", 0.8333, 0.5, 0.5018], ["N", 0.0, 0.8333, 0.5018], ["N", 1.0, 0.3333, 0.5018], ["Ga", 0.1667, 0.6667, 0.4576], ["Ga", 0.3333, 1.0, 0.4576], ["Ga", 0.1667, 0.1667, 0.4576], ["Ga", 0.3333, 0.5, 0.4576], ["Ga", 0.5, 0.8333, 0.4576], ["Ga", 0.5, 0.3333, 0.4576], ["Ga", 0.6667, 0.6667, 0.4576], ["Ga", 0.8333, 1.0, 0.4576], ["Ga", 0.6667, 0.1667, 0.4576], ["Ga", 0.8333, 0.5, 0.4576], ["Ga", 0.0, 0.8333, 0.4576], ["Ga", 1.0, 0.3333, 0.4576], ["N", 0.0, 0.5, 0.4431], ["N", 0.1667, 0.8333, 0.4431], ["N", 0.0, 0.0, 0.4431], ["N", 0.1667, 0.3333, 0.4431], ["N", 0.3333, 0.6667, 0.4431], ["N", 0.3333, 0.1667, 0.4431], ["N", 0.5, 0.5, 0.4431], ["N", 0.6667, 0.8333, 0.4431], ["N", 0.5, 0.0, 0.4431], ["N", 0.6667, 0.3333, 0.4431], ["N", 0.8333, 0.6667, 0.4431], ["N", 0.8333, 0.1667, 0.4431], ["Ga", 0.0, 0.5, 0.399], ["Ga", 0.1667, 0.8333, 0.399], ["Ga", 0.0, 0.0, 0.399], ["Ga", 0.1667, 0.3333, 0.399], ["Ga", 0.3333, 0.6667, 0.399], ["Ga", 0.3333, 0.1667, 0.399], ["Ga", 0.5, 0.5, 0.399], ["Ga", 0.6667, 0.8333, 0.399], ["Ga", 0.5, 0.0, 0.399], ["Ga", 0.6667, 0.3333, 0.399], ["Ga", 0.8333, 0.6667, 0.399], ["Ga", 0.8333, 0.1667, 0.399], ["N", 0.1667, 0.6667, 0.3845], ["N", 0.3333, 1.0, 0.3845], ["N", 0.1667, 0.1667, 0.3845], ["N", 0.3333, 0.5, 0.3845], ["N", 0.5, 0.8333, 0.3845], ["N", 0.5, 0.3333, 0.3845], ["N", 0.6667, 0.6667, 0.3845], ["N", 0.8333, 1.0, 0.3845], ["N", 0.6667, 0.1667, 0.3845], ["N", 0.8333, 0.5, 0.3845], ["N", 0.0, 0.8333, 0.3845], ["N", 1.0, 0.3333, 0.3845], ["H", 0.3333, 1.0, 0.3615], ["H", 0.1667, 0.1667, 0.3615], ["H", 0.3333, 0.5, 0.3615], ["H", 0.5, 0.8333, 0.3615], ["H", 0.6667, 0.6667, 0.3615], ["H", 0.6667, 0.1667, 0.3615], ["H", 0.8333, 0.5, 0.3615], ["H", 0.0, 0.8333, 0.3615], ["H", 1.0, 0.3333, 0.3615], ["Ga", 0.9956, 0.4961, 0.0016], ["Ga", 0.1623, 0.8279, 0.0019], ["Ga", 0.9948, 0.9889, 0.9971], ["Ga", 0.1559, 0.3209, 0.9989], ["Ga", 0.3282, 0.6623, 0.0021], ["Ga", 0.3306, 0.1602, 0.9995], ["Ga", 0.4912, 0.4922, 0.0012], ["Ga", 0.6596, 0.8239, 0.0006], ["Ga", 0.4969, 0.9978, 0.9999], ["Ga", 0.6655, 0.3295, 0.0014], ["Ga", 0.829, 0.6587, 0.9996], ["Ga", 0.8284, 0.1573, 0.9986], ["N", 0.1631, 0.6625, 0.016], ["N", 0.3315, 0.9961, 0.0147], ["N", 0.1614, 0.1568, 0.0135], ["N", 0.3222, 0.4909, 0.0148], ["N", 0.4968, 0.831, 0.0147], ["N", 0.496, 0.3278, 0.0144], ["N", 0.6609, 0.6588, 0.0143], ["N", 0.83, 0.9915, 0.0134], ["N", 0.6659, 0.1615, 0.0145], ["N", 0.8293, 0.4957, 0.0157], ["N", 0.9941, 0.8266, 0.0144], ["N", 0.9929, 0.3251, 0.0136], ["Ga", 0.1663, 0.6664, 0.0593], ["Ga", 0.3336, 0.0, 0.0587], ["Ga", 0.1658, 0.1649, 0.0578], ["Ga", 0.3312, 0.4983, 0.0587], ["Ga", 0.4999, 0.8338, 0.0587], ["Ga", 0.4994, 0.3324, 0.0586], ["Ga", 0.6664, 0.6657, 0.0585], ["Ga", 0.8337, 0.9991, 0.0579], ["Ga", 0.6672, 0.166, 0.0585], ["Ga", 0.8329, 0.5, 0.0591], ["Ga", 0.9988, 0.833, 0.0583], ["Ga", 0.9992, 0.3319, 0.0582], ["N", 0.0, 0.5, 0.0731], ["N", 0.1667, 0.8333, 0.0731], ["N", 0.0, 0.0, 0.0731], ["N", 0.1667, 0.3333, 0.0731], ["N", 0.3333, 0.6667, 0.0731], ["N", 0.3333, 0.1667, 0.0731], ["N", 0.5, 0.5, 0.0731], ["N", 0.6667, 0.8333, 0.0731], ["N", 0.5, 0.0, 0.0731], ["N", 0.6667, 0.3333, 0.0731], ["N", 0.8333, 0.6667, 0.0731], ["N", 0.8333, 0.1667, 0.0731], ["Ga", 0.0, 0.5, 0.1173], ["Ga", 0.1667, 0.8333, 0.1173], ["Ga", 0.0, 0.0, 0.1173], ["Ga", 0.1667, 0.3333, 0.1173], ["Ga", 0.3333, 0.6667, 0.1173], ["Ga", 0.3333, 0.1667, 0.1173], ["Ga", 0.5, 0.5, 0.1173], ["Ga", 0.6667, 0.8333, 0.1173], ["Ga", 0.5, 0.0, 0.1173], ["Ga", 0.6667, 0.3333, 0.1173], ["Ga", 0.8333, 0.6667, 0.1173], ["Ga", 0.8333, 0.1667, 0.1173], ["N", 0.1667, 0.6667, 0.1317], ["N", 0.3333, 1.0, 0.1317], ["N", 0.1667, 0.1667, 0.1317], ["N", 0.3333, 0.5, 0.1317], ["N", 0.5, 0.8333, 0.1317], ["N", 0.5, 0.3333, 0.1317], ["N", 0.6667, 0.6667, 0.1317], ["N", 0.8333, 1.0, 0.1317], ["N", 0.6667, 0.1667, 0.1317], ["N", 0.8333, 0.5, 0.1317], ["N", 0.0, 0.8333, 0.1317], ["N", 1.0, 0.3333, 0.1317], ["Ga", 0.1667, 0.6667, 0.1759], ["Ga", 0.3333, 1.0, 0.1759], ["Ga", 0.1667, 0.1667, 0.1759], ["Ga", 0.3333, 0.5, 0.1759], ["Ga", 0.5, 0.8333, 0.1759], ["Ga", 0.5, 0.3333, 0.1759], ["Ga", 0.6667, 0.6667, 0.1759], ["Ga", 0.8333, 1.0, 0.1759], ["Ga", 0.6667, 0.1667, 0.1759], ["Ga", 0.8333, 0.5, 0.1759], ["Ga", 0.0, 0.8333, 0.1759], ["Ga", 1.0, 0.3333, 0.1759], ["N", 0.0, 0.5, 0.1904], ["N", 0.1667, 0.8333, 0.1904], ["N", 0.0, 0.0, 0.1904], ["N", 0.1667, 0.3333, 0.1904], ["N", 0.3333, 0.6667, 0.1904], ["N", 0.3333, 0.1667, 0.1904], ["N", 0.5, 0.5, 0.1904], ["N", 0.6667, 0.8333, 0.1904], ["N", 0.5, 0.0, 0.1904], ["N", 0.6667, 0.3333, 0.1904], ["N", 0.8333, 0.6667, 0.1904], ["N", 0.8333, 0.1667, 0.1904], ["Ga", 0.0, 0.5, 0.2346], ["Ga", 0.1667, 0.8333, 0.2346], ["Ga", 0.0, 0.0, 0.2346], ["Ga", 0.1667, 0.3333, 0.2346], ["Ga", 0.3333, 0.6667, 0.2346], ["Ga", 0.3333, 0.1667, 0.2346], ["Ga", 0.5, 0.5, 0.2346], ["Ga", 0.6667, 0.8333, 0.2346], ["Ga", 0.5, 0.0, 0.2346], ["Ga", 0.6667, 0.3333, 0.2346], ["Ga", 0.8333, 0.6667, 0.2346], ["Ga", 0.8333, 0.1667, 0.2346], ["N", 0.1667, 0.6667, 0.249], ["N", 0.3333, 1.0, 0.249], ["N", 0.1667, 0.1667, 0.249], ["N", 0.3333, 0.5, 0.249], ["N", 0.5, 0.8333, 0.249], ["N", 0.5, 0.3333, 0.249], ["N", 0.6667, 0.6667, 0.249], ["N", 0.8333, 1.0, 0.249], ["N", 0.6667, 0.1667, 0.249], ["N", 0.8333, 0.5, 0.249], ["N", 0.0, 0.8333, 0.249], ["N", 1.0, 0.3333, 0.249], ["H", 0.3333, 1.0, 0.2721], ["H", 0.1667, 0.1667, 0.2721], ["H", 0.3333, 0.5, 0.2721], ["H", 0.5, 0.8333, 0.2721], ["H", 0.6667, 0.6667, 0.2721], ["H", 0.6667, 0.1667, 0.2721], ["H", 0.8333, 0.5, 0.2721], ["H", 0.0, 0.8333, 0.2721], ["H", 1.0, 0.3333, 0.2721], ["Sc", 0.3021, 0.3112, 0.9344], ["Sc", 0.4107, 0.919, 0.8801], ["O", 0.8635, 0.8774, 0.728], ["O", 0.1727, 0.8424, 0.6781], ["Sc", 0.8377, 0.4877, 0.9335], ["O", 0.5104, 0.5034, 0.6754], ["O", 0.2943, 0.7873, 0.7918], ["O", 0.4878, 0.432, 0.7933], ["Hf", 0.977, 0.1262, 0.9268], ["Sc", 0.8478, 0.3549, 0.689], ["Sc", 0.3782, 0.4727, 0.8286], ["O", 0.1523, 0.7556, 0.841], ["Sc", 0.6813, 0.5203, 0.8144], ["Hf", 0.6015, 0.4608, 0.8817], ["Hf", 0.3762, 0.2714, 0.7657], ["O", 0.6743, 0.3285, 0.9601], ["N", 0.686, 0.0309, 0.7252], ["N", 0.0214, 0.5474, 0.9022], ["Sc", 0.52, 0.8629, 0.7004], ["O", 0.7221, 0.1662, 0.836], ["O", 0.0768, 0.9038, 0.7852], ["O", 0.2249, 0.8065, 0.9015], ["O", 0.6085, 0.0805, 0.9013], ["O", 0.1607, 0.1409, 0.9074], ["Hf", 0.0327, 0.0362, 0.7586], ["O", 0.6975, 0.3394, 0.9023], ["O", 0.0111, 0.8502, 0.903], ["O", 0.6056, 0.6431, 0.9048], ["O", 0.6734, 0.3523, 0.6743], ["O", 0.627, 0.7998, 0.9586], ["O", 0.5185, 0.0232, 0.9578], ["O", 0.0158, 0.6877, 0.728], ["Hf", 0.8777, 0.5501, 0.758], ["O", 0.2677, 0.5192, 0.7894], ["O", 0.3597, 0.0687, 0.9019], ["N", 0.5055, 0.2023, 0.7331], ["O", 0.4807, 0.0013, 0.676], ["N", 0.3686, 0.321, 0.856], ["N", 0.9569, 0.245, 0.8953], ["Hf", 0.9226, 0.8543, 0.8189], ["O", 0.1757, 0.2198, 0.7765], ["Sc", 0.5524, 0.1857, 0.8195], ["Hf", 0.0139, 0.7014, 0.877], ["Hf", 0.2645, 0.127, 0.8681], ["N", 0.0231, 0.5196, 0.6754], ["O", 0.8065, 0.6029, 0.8985], ["O", 0.2124, 0.5455, 0.7308], ["Sc", 0.6731, 0.9585, 0.81], ["O", 0.9815, 0.4217, 0.8461], ["O", 0.3372, 0.1564, 0.9572], ["Sc", 0.1782, 0.965, 0.9301], ["Sc", 0.8679, 0.3408, 0.8084], ["O", 0.5878, 0.0629, 0.7881], ["O", 0.5736, 0.7747, 0.784], ["Hf", 0.1634, 0.6666, 0.7024], ["O", 0.1787, 0.0301, 0.7275], ["O", 0.6823, 0.5542, 0.7345], ["O", 0.8538, 0.9429, 0.7848], ["O", 0.3399, 0.1628, 0.6762], ["Hf", 0.109, 0.4413, 0.8833], ["Sc", 0.1654, 0.6691, 0.9379], ["Hf", 0.6929, 0.7384, 0.7532], ["Sc", 0.3762, 0.7028, 0.7635], ["O", 0.5326, 0.8669, 0.8473], ["O", 0.1225, 0.2673, 0.9579], ["O", 0.1663, 0.8281, 0.9606], ["O", 0.4459, 0.4819, 0.9607], ["O", 0.0089, 0.014, 0.6755], ["O", 0.3434, 0.6825, 0.6764], ["O", 0.3724, 0.1183, 0.7926], ["Sc", 0.8247, 0.7709, 0.9259], ["O", 0.2604, 0.5397, 0.8503], ["O", 0.8481, 0.6923, 0.6741], ["O", 0.5135, 0.6966, 0.728], ["O", 0.2042, 0.3564, 0.6746], ["N", 0.3644, 0.3567, 0.7247], ["O", 0.7155, 0.3733, 0.789], ["Hf", 0.4509, 0.63, 0.9336], ["O", 0.3849, 0.0361, 0.8456], ["O", 0.2799, 0.4791, 0.9128], ["O", 0.6479, 0.3742, 0.8458], ["O", 0.8185, 0.1147, 0.9565], ["Hf", 0.6436, 0.9685, 0.9338], ["O", 0.3276, 0.674, 0.9603], ["Sc", 0.9875, 0.8263, 0.6985], ["O", 0.9849, 0.9616, 0.9547], ["Hf", 0.6808, 0.1754, 0.7514], ["O", 0.8848, 0.2321, 0.7749], ["O", 0.8599, 0.1895, 0.6725], ["O", 0.8724, 0.6773, 0.8404], ["Hf", 0.5603, 0.3953, 0.7064], ["O", 0.5824, 0.6008, 0.8468], ["Hf", 0.3601, 0.0313, 0.7078], ["Sc", 0.7902, 0.253, 0.8764], ["O", 0.8025, 0.6758, 0.7836], ["O", 0.7881, 0.8979, 0.8419], ["Hf", 0.5328, 0.1956, 0.9292], ["O", 0.4796, 0.3424, 0.9145], ["O", 0.4947, 0.8054, 0.9058], ["O", 0.9989, 0.5161, 0.961], ["O", 0.6844, 0.8794, 0.6745], ["Hf", 0.632, 0.7897, 0.8703], ["Sc", 0.1901, 0.1968, 0.6983], ["Hf", 0.2428, 0.9217, 0.8095], ["O", 0.1094, 0.9846, 0.8405], ["Hf", 0.8413, 0.0354, 0.7], ["O", 0.0196, 0.1671, 0.7262], ["Sc", 0.0968, 0.3863, 0.7624], ["Sc", 0.3586, 0.5168, 0.7008], ["N", 0.0117, 0.5146, 0.7828], ["Sc", 0.1665, 0.6011, 0.8175], ["O", 0.819, 0.6424, 0.9582], ["O", 0.8179, 0.3769, 0.7319], ["O", 0.3498, 0.8475, 0.7257], ["O", 0.7869, 0.935, 0.9077]]}, "definitions": "The barrier for holes is the channel's valence edge less the insulator's, and that for electrons is the insulator's conduction edge less the channel's. By our own rule, the glass's valence edge passes over one filled level for every 20 anions, which in oxides usually puts it 0.2 to 0.7 eV under the highest, and with nitrogen can put it further. Its conduction edge passes over up to as many empty levels that are spread over fewer than ten atoms.", "run_times": ["r²SCAN and HSE06 on the channel's crystal (4 atoms): 11 s on 16 vCPUs (Intel Xeon).", "melt, quench and vibrations of the glass with PET-MAD, 6 runs (101 atoms): 1,598 to 2,360 s each on 4 vCPUs (AMD EPYC).", "r²SCAN relaxation of the glass in the DFT code, 6 runs (101 atoms): 128 to 354 s each on 16 vCPUs (AMD EPYC, Intel Xeon).", "levels of the glass in the DFT code, once with HSE06 and twice with dielectric-dependent PBE0, 6 runs (101 atoms): 364 to 923 s each on 16 vCPUs (AMD EPYC, Intel Xeon).", "melt and quench of the insulator on the channel with PET-MAD, 10 runs (283 atoms): 677 to 1,950 s each on 16 vCPUs (AMD EPYC, Intel Xeon).", "r²SCAN relaxation of the stack in the DFT code, 10 runs (373 atoms): 375 to 1,369 s each on 16 vCPUs (AMD EPYC, Intel Xeon)."]}